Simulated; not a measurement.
{"formula": "SrAl2S4", "space_group": "Fddd", "property": "point defect", "of": {"defect": "interstitial H"}, "method": {"name": "DD-RSH-CAM supercell at one k-point, with the atoms held where r²SCAN left them after a search in PBEsol, and corrected for its size", "program": "VASP 6.6.1, with our DFT code for the band gap and the permittivities, and pydefect 0.10.1 for the correction", "known_error": "Hydrogen's levels were 0.13 eV from measured ones on average in eight semiconductors, though in wide gaps it came out deep where a shallow state is also seen."}, "notes": ["Charges from +1 to −1 were calculated, in a supercell of 56 atoms whose images lie 11.9 Å apart. There, at one mean-value k-point, away from Γ, VASP relaxed eleven defect structures with PBEsol, and then, with r²SCAN, the best at each charge that the defect held. A relaxation stops, often at its first step in the second functional, once it is predicted to gain under 4 meV more in the first or 8 meV in the second, and that gain is counted. One that runs out of steps may have up to 50 meV left. The size correction (after Kumagai and Oba) uses a static permittivity of 7.4 to 8.2 by axis.", "Only its likeliest places were calculated, so a lower one may have been missed. Only the nearest neighbours are listed, so longer bonds may be left out.", "The remaining notes are on the crystal's structure and ground state.", "The gap in r²SCAN is typically 20 to 30% too narrow, by our tests."], "structure": {"origin_choice": 2, "cell": {"a": 12.174, "b": 20.55, "c": 21.04}, "sites": [["Sr", "8a", 0.125, 0.125, 0.125], ["Sr", "8b", 0.125, 0.125, 0.625], ["Sr", "16g", 0.125, 0.125, 0.3736], ["Al", "32h", 0.084, 0.303, 0.2499], ["Al", "32h", 0.1219, 0.2627, 0.7504], ["S", "32h", 0.0007, 0, 0.9189], ["S", "32h", 0.0009, 0.2503, 0.6693], ["S", "32h", 0.0097, 0.3459, 0.4992], ["S", "32h", 0.014, 0.0747, 0.7507]], "relaxed_in": "r²SCAN", "starting_structure": "a calculated one from the Materials Project"}, "values": {"host_band_gap_eV": 5.72, "stable_charges": [1, -1], "transition_levels": [{"charges": "+1/-1", "above_valence_band_eV": 3.04, "below_conduction_band_eV": 2.68}]}, "ground_state": {"method": "r²SCAN", "program": "our DFT code", "energy_above_hull_meV_per_atom": 0, "magnetic_order": "none"}, "notes_on_the_results": {"notes": ["VASP then ran DD-RSH-CAM on three of the defect's structures and on the perfect cell, with the atoms held. Those are the states that were stable in r²SCAN or might become so, and the hybrid hasn't tested any other charge. The valence-band top is the perfect cell's highest level, moved by r²SCAN's step from its k-point to the true top, and the gap of 5.7 eV is DD-RSH-CAM's by our DFT code. DD-RSH-CAM's share of exact exchange falls from 100% at short range to 24% at long range, which is the inverse of the crystal's electronic permittivity, and is half way between at 0.4 Å.", "As the Fermi level rises through the gap, the defect's charge goes from +1 to −1. (+1/−1) lies 3.04 eV above the valence-band top and 2.68 eV below the conduction-band bottom. It takes more than one electron at once (negative U), and there the charge 0 lies 0.86 eV higher.", "Counting from the valence-band top, the study from r²SCAN's energies, in HSE06's gap of 4.8 eV, has (+1/−1) at 2.41 eV. That puts (+1/−1) 2.40 eV below HSE06's conduction-band bottom.", "At a charge of +1, it has 1 S at 1.36 Å. At a charge of −1, it has 1 Al at 1.75 Å."]}, "run_times": {"this_property": ["Our DFT code, r²SCAN DFPT permittivity and Born charges with their ground state (56 atoms, 2×2×2 k-mesh, further k-points of its own for the field's response): 71 s on 16 vCPUs (AMD EPYC).", "Our DFT code, RPA@r²SCAN dielectric matrix at one q-point with its ground state (56 atoms, 1 k-point, 5,489 empty bands, 100 eV screening cutoff): 5.8 min on 16 vCPUs (AMD EPYC).", "Our DFT code, DD-RSH-CAM single point (56 atoms, 4 k-points): 3.7 min on 32 vCPUs (AMD EPYC).", "Our DFT code, DD-RSH-CAM's screened stand-in single point with band energies (56 atoms, 4 k-points, bands at 1 k-point): 6.2 min on 32 vCPUs (AMD EPYC).", "Our DFT code, r²SCAN single point (56 atoms, 2×2×2 k-mesh): 31 s on 4 vCPUs (AMD EPYC).", "Our DFT code, HSE06 single point with band energies (56 atoms, 4 k-points, bands at 1 k-point): 3.6 min on 32 vCPUs (AMD EPYC).", "Our DFT code, r²SCAN single point with band energies (56 atoms, 3×3×3 k-mesh, bands at 4 k-points): 23 s on 16 vCPUs (AMD EPYC).", "Our DFT code, r²SCAN DFPT Γ-point phonons, permittivity and Born charges with their ground state (56 atoms, 2×2×2 k-mesh, further k-points of its own for the field's response): 3.5 min on 16 vCPUs (AMD EPYC).", "pydefect, finite-size charge corrections, 13 runs: 2 to 3 s each on 4 vCPUs, summing to 28 s.", "Its runs, timed or not, include those on the perfect crystal, and the semilocal search for the defect's structures."]}}